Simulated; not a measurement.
{"formula": "La2TiCo16", "space_group": "R3m", "property": "magnetic ground state among collinear orders", "method": {"name": "r²SCAN", "program": "dft", "known_error": "On metals of V to Ni other than oxides and halides in our tests, it told rightly whether a magnet has a net moment or is an antiferromagnet in 82 of 96, made strong magnets' net moments 14% too large on average, and gave moments to 13 of 22 that have no magnetic order. Its competing phases and elements may have used any of our builds. Put on one zero, their energies agreed within 0.13 meV per atom in nine of ten, but about one magnetic run in fifty ended in another state."}, "notes": ["The moments are spins alone, and a site's is that within a sphere whose radius is about 0.4 of its atom's shortest bond.", "A label such as La1 counts that element's sites, in the structure's order.", "Moments that are too large can reverse the polarisation's sign, as they do in iron.", "r²SCAN puts the magnetic metals Cr, Fe and Co too low in energy beside many of their compounds, so one that has been made can seem unstable, most of all where that element is among its competing phases.", "In our tests r²SCAN made most magnetic metals' net moments too large, a few by over half. A weak moment can be several times too large, and even a large one may not be real."], "caution": "Some of these results are doubtful; see the notes after them.", "values": {"magnetic_order": "ferrimagnetic", "kind_of_order_is_decided_in_this_method": true, "net_moment_μB_per_formula_unit": 24.96, "magnetisation_T": 1.14, "site_moments_μB": {"La1": -0.29, "La2": -0.27, "Ti": -0.61, "Co1": 1.78, "Co2": 1.88, "Co3": 1.81, "Co4": 1.77, "Co5": 1.88}, "spin_polarisation_at_fermi_level_percent": -53, "list_of_orders": [{"order": "parallel spins on Co1, Co2, Co3, Co4 and Co5 with Ti opposed", "energy_meV_per_magnetic_atom": 0}, {"order": "spins opposed in none of the Co2–Co3 pairs at 2.38 Å, none of the Co3–Co5 pairs at 2.40 Å, all at 2.42 Å and none of the Co1–Co2 pairs at 2.52 Å", "energy_meV_per_magnetic_atom": 121}, {"order": "spins opposed in none of the Co2–Co3 pairs at 2.38 Å, all of the Co3–Co5 pairs at 2.40 Å, none at 2.42 Å and none of the Co1–Co2 pairs at 2.52 Å", "energy_meV_per_magnetic_atom": 134}, {"order": "spins opposed in all of the Co2–Co3 pairs at 2.38 Å, none of the Co3–Co5 pairs at 2.40 Å, none at 2.42 Å and all of the Co1–Co2 pairs at 2.52 Å", "energy_meV_per_magnetic_atom": 143}]}, "structure": {"cell": {"a": 8.454, "c": 12.324}, "sites": [["La", "3a", 0, 0, 0], ["La", "3a", 0, 0, 0.3001], ["Ti", "3a", 0, 0, 0.5598], ["Co", "3a", 0, 0, 0.7544], ["Co", "9b", 0.1613, 0.8387, 0.8261], ["Co", "9b", 0.1692, 0.8308, 0.4873], ["Co", "9b", 0.1695, 0.8305, 0.1414], ["Co", "18c", 0.0005, 0.2858, 0.6547]], "relaxed_in": "r²SCAN", "starting_structure": "a calculated one from the Materials Project"}, "ground_state": {"method": "r²SCAN", "program": "dft", "energy_above_hull_meV_per_atom": 29}, "notes_on_the_results": {"notes": ["By their coarse meshes of k-points, the list's energies can be several meV off.", "The polarisation is averaged over about 0.1 eV, and is negative since it favours the minority spin.", "This is the lowest state found from 28 collinear starts. The list's distances and energies, per Co, are from rougher runs with fewer k-points, on the structure relaxed from parallel spins. With the two compared states relaxed and with the full k-points, the best other state whose large spins aren't parallel lies 106 meV per Co higher. The list leaves out further states, from +161 up."]}}